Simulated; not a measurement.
{"material": "amorphous SiO₂/largely crystalline HfO₂ with an oxide layer of 75% Ta and 25% Li", "family": "dipole layers between amorphous silica and largely crystalline hafnia", "design": {"dopant": "Li", "codopant": "Ta", "share": 75}, "added_cations_1e14_per_cm2": {"Li": 1.81, "Ta": 5.44}, "method": "Learned potentials made this structure. NEP89 quenched the two films, and PET-MAD relaxed them, and then, with every mass set to 25 u, melted the middle of the stack at 5000 K, held it at 3200 K for 4.5 ps, cooled it to 1400 K in 9 ps and then to 100 K, and relaxed it. r²SCAN at 500 eV (PAW, Γ point, dipole correction) then relaxed it for up to 12 steps, towards 0.12 eV/Å. Atoms tagged 0 stayed where the potentials put them, and those tagged 2 moved as one body. The undoped stacks' and crystalline oxides' values were calculated beforehand in the DFT code, with the same PAW files. A threshold shift is the vacuum step of a blank, which is the same stack with a layer of HfO₂, less this stack's.", "check_against_measurements": "This method missed its check: for six elements, differences between mean shifts were 0.32 V off, where 0.25 was allowed and predicting no change gives 0.44. That supports a large change's direction, and not its size. The other quantities are unchecked. No measured shift was compared for Li.", "limits": "There is no silicon channel, gate metal or fixed charge, and the layer was put at the interface by hand. The potentials have no explicit long-range electrostatics. PET-MAD's energies favour large dipoles more than r²SCAN's do, so it probably exaggerates differences between layers. The slab's free faces can set its gap. The melt's height is fixed by an assumed volume for each oxide, which the added thickness mostly repeats.", "note": "This is one small glass. Its step scatters from glass to glass by 0.6 to 1.2 V, depending on the layer, so only the mean of many is a prediction. A state's shares are as the DFT code divides it among the atoms, and another division would give other shares.", "zero_of_the_shifts": "The blank only adds HfO₂ to HfO₂, which should shift nothing, yet its vacuum step lies 0.26 ± 0.05 V from that of the stack with no layer, for an unknown cause. So the zero of these shifts is unsure by about that much, and those from the blank were mostly more negative than the measured ones.", "threshold_shift_of_all_cells_V": {"mean": -0.517, "standard_error": 0.08, "cells": 126, "mean_from_the_stack_with_no_layer": -0.257}, "r2SCAN": {"vacuum_step_hafnia_less_silica_eV": 1.086, "slab_gap_eV": 3.148, "highest_filled_state_shares": {"O": 0.95, "Si": 0.0, "Hf": 0.05, "Ta": 0.0, "Li": 0.0}, "lowest_empty_state_shares": {"O": 0.69, "Si": 0.3, "Hf": 0.0, "Ta": 0.0, "Li": 0.0}, "threshold_shift_V": -1.633, "largest_force_left_eV_per_angstrom": 0.095, "dopants": {"Li": {"effective_coordination_number": 3.41, "oxygen_bond_angstrom": 1.883, "share_of_its_oxygens_on_Si": 0.0, "share_of_its_oxygens_on_Hf": 0.86}, "Ta": {"effective_coordination_number": 5.36, "oxygen_bond_angstrom": 1.964, "share_of_its_oxygens_on_Si": 0.25, "share_of_its_oxygens_on_Hf": 0.64}}, "Si_O_Si_bridges": 44, "oxygens_on_one_Si": 7, "O_O_bonds": 0}, "structure_from_the_learned_potentials": {"cell_angstrom": [10.5, 10.5, 29.0], "elements": "O O Si Si O O O O O Si O O O Si Si Si O O Si O Si O O Si O Si O Si O O O O O O O Si Si O Si O Si Si Si O O O Si Si O Si O O O O Si O O Si O O O O O O Si O O O O O Si O Hf O O O O Hf Hf Hf O O O O O Hf O Hf O Hf O O O O Hf Hf O O Hf O O O Hf Hf Hf O O O O Hf O O Hf O O Hf Hf O O O O O O O O Hf O Hf O O O O Hf O O O Hf Hf O Hf O O Hf O Ta O O Li Ta O O O O O O O Li Ta O Ta O Ta O O O Ta O O", "tags": "010111000101001111101011001110110110000000100001010000011011101101010011221212221111212121112222121211121222112221121122122111121112122122211212111111111111111111111111", "positions_angstrom": [[4.548, 9.423, 6.186], [9.878, 3.492, 9.34], [1.286, 8.733, 8.795], [0.802, 2.483, 9.665], [9.708, 1.94, 16.711], [3.678, 1.702, 10.777], [8.358, 1.677, 8.356], [8.595, 7.397, 7.649], [8.01, 4.345, 7.461], [4.356, 5.52, 10.044], [7.079, 8.586, 5.696], [0.559, 1.554, 10.909], [4.397, 6.359, 8.573], [4.321, 5.8, 7.076], [6.55, 0.085, 12.697], [3.71, 0.87, 12.18], [9.015, 8.253, 10.375], [8.599, 3.729, 11.595], [9.445, 4.647, 10.617], [0.946, 1.65, 8.338], [9.353, 7.246, 9.128], [2.76, 8.645, 8.107], [5.96, 1.507, 9.582], [7.573, 2.942, 12.644], [8.089, 6.135, 5.47], [7.242, 4.876, 6.117], [7.484, 9.391, 12.128], [4.546, 2.349, 9.591], [5.021, 10.412, 12.161], [6.336, 0.711, 5.214], [1.95, 4.603, 15.567], [2.888, 5.704, 10.753], [6.229, 2.314, 7.254], [4.942, 2.176, 18.675], [3.741, 1.852, 13.43], [0.662, 1.818, 6.727], [0.393, 9.435, 6.12], [3.767, 2.085, 8.188], [6.037, 2.273, 5.656], [2.039, 2.406, 6.152], [8.977, 3.139, 7.925], [6.831, 1.205, 8.254], [0.978, 0.041, 11.36], [0.237, 0.528, 5.821], [6.647, 10.227, 7.633], [4.456, 2.57, 5.515], [3.451, 2.866, 6.771], [8.995, 8.887, 11.896], [1.895, 8.942, 5.678], [1.833, 4.596, 11.284], [9.952, 2.892, 6.642], [6.951, 3.549, 5.144], [3.434, 4.455, 7.053], [9.718, 8.455, 5.527], [8.378, 7.651, 6.062], [4.736, 3.956, 9.738], [1.868, 3.608, 9.952], [3.227, 8.516, 6.533], [10.085, 10.086, 11.988], [0.3, 5.185, 11.253], [2.295, 0.057, 12.275], [3.613, 6.975, 6.206], [4.118, 2.815, 15.805], [5.324, 5.931, 11.296], [6.135, 9.835, 6.136], [8.808, 5.804, 9.716], [0.512, 7.299, 8.972], [9.515, 8.038, 13.192], [0.296, 9.447, 7.733], [5.799, 5.492, 6.51], [5.464, 5.235, 12.8], [1.368, 9.582, 10.13], [1.521, 0.181, 22.326], [5.356, 8.935, 21.847], [6.529, 4.22, 15.665], [0.152, 0.185, 23.799], [1.439, 7.117, 20.169], [9.358, 1.931, 23.426], [1.52, 7.181, 22.325], [9.358, 8.93, 23.429], [6.666, 6.364, 17.367], [4.216, 10.419, 16.168], [1.183, 10.157, 17.789], [6.492, 0.081, 14.311], [5.401, 7.184, 23.805], [5.53, 8.945, 19.705], [8.212, 0.181, 23.854], [3.594, 5.542, 19.989], [2.633, 1.931, 22.042], [7.101, 5.423, 19.248], [4.307, 5.396, 16.591], [7.296, 3.526, 17.876], [0.153, 7.184, 23.8], [8.212, 3.682, 23.853], [4.105, 8.93, 23.43], [6.769, 7.181, 22.331], [6.644, 7.194, 20.141], [0.105, 5.437, 21.842], [9.72, 0.072, 17.796], [7.881, 1.932, 22.043], [8.83, 1.254, 19.145], [6.519, 0.152, 20.24], [5.225, 3.68, 17.202], [1.52, 3.681, 22.325], [2.27, 8.939, 19.367], [8.212, 7.18, 23.856], [5.401, 0.183, 23.804], [7.881, 5.432, 22.042], [2.699, 3.638, 20.284], [3.102, 1.768, 19.593], [7.883, 8.931, 22.043], [5.401, 3.683, 23.805], [4.105, 5.431, 23.431], [1.181, 7.227, 15.122], [7.169, 3.647, 20.294], [4.106, 1.93, 23.432], [2.241, 0.518, 16.257], [3.936, 7.592, 19.813], [0.106, 8.936, 21.842], [5.355, 5.436, 21.848], [8.892, 6.209, 18.758], [0.152, 3.683, 23.797], [2.96, 3.682, 23.853], [6.477, 9.28, 17.878], [0.989, 9.914, 15.119], [6.969, 1.9, 19.308], [6.918, 1.299, 16.739], [6.77, 0.18, 22.332], [1.73, 0.304, 20.227], [2.163, 2.056, 17.829], [5.137, 4.853, 18.999], [2.96, 0.181, 23.854], [0.306, 5.729, 19.092], [0.105, 1.936, 21.84], [2.634, 8.932, 22.039], [8.992, 9.567, 16.146], [9.357, 5.431, 23.427], [6.769, 3.682, 22.331], [5.354, 1.937, 21.847], [0.701, 3.431, 16.906], [3.965, 7.354, 15.383], [2.96, 7.181, 23.852], [8.135, 7.873, 17.354], [2.633, 5.432, 22.041], [8.088, 3.058, 16.02], [7.21, 1.461, 12.118], [0.589, 5.862, 17.173], [10.017, 2.344, 20.074], [2.505, 6.434, 16.547], [9.161, 7.14, 15.814], [2.534, 5.433, 18.351], [1.984, 3.824, 12.655], [6.501, 8.267, 15.671], [9.476, 4.262, 15.995], [0.161, 3.77, 18.871], [9.245, 8.864, 18.642], [10.342, 5.776, 15.487], [10.27, 8.45, 14.935], [6.228, 6.27, 13.783], [2.993, 3.383, 14.381], [6.264, 3.852, 12.568], [6.047, 10.183, 16.132], [4.148, 4.802, 13.643], [1.603, 2.156, 15.27], [2.46, 7.98, 17.566], [5.63, 6.539, 15.597], [8.187, 2.74, 14.116], [3.92, 10.135, 19.24]]}, "structure_after_r2SCAN": {"cell_angstrom": [10.5, 10.5, 29.0], "elements": "O O Si Si O O O O O Si O O O Si Si Si O O Si O Si O O Si O Si O Si O O O O O O O Si Si O Si O Si Si Si O O O Si Si O Si O O O O Si O O Si O O O O O O Si O O O O O Si O Hf O O O O Hf Hf Hf O O O O O Hf O Hf O Hf O O O O Hf Hf O O Hf O O O Hf Hf Hf O O O O Hf O O Hf O O Hf Hf O O O O O O O O Hf O Hf O O O O Hf O O O Hf Hf O Hf O O Hf O Ta O O Li Ta O O O O O O O Li Ta O Ta O Ta O O O Ta O O", "tags": "010111000101001111101011001110110110000000100001010000011011101101010011221212221111212121112222121211121222112221121122122111121112122122211212111111111111111111111111", "positions_angstrom": [[4.548, 9.423, 6.186], [9.913, 3.538, 9.283], [1.286, 8.733, 8.795], [0.856, 2.56, 9.622], [9.862, 2.247, 16.567], [3.644, 1.773, 10.757], [8.358, 1.677, 8.356], [8.595, 7.397, 7.649], [8.01, 4.345, 7.461], [4.417, 5.55, 10.024], [7.079, 8.586, 5.696], [0.668, 1.666, 10.889], [4.397, 6.359, 8.573], [4.321, 5.8, 7.076], [6.569, 0.21, 12.547], [3.715, 0.936, 12.164], [9.02, 8.346, 10.294], [8.697, 3.748, 11.52], [9.498, 4.707, 10.574], [0.946, 1.65, 8.338], [9.355, 7.282, 9.121], [2.76, 8.645, 8.107], [5.942, 1.508, 9.559], [7.632, 3.009, 12.548], [8.089, 6.135, 5.47], [7.242, 4.876, 6.117], [7.484, 9.49, 12.001], [4.548, 2.375, 9.589], [5.032, 10.494, 12.054], [6.336, 0.711, 5.214], [2.132, 4.874, 15.375], [2.958, 5.777, 10.712], [6.229, 2.314, 7.254], [5.135, 2.535, 18.5], [3.792, 1.92, 13.401], [0.662, 1.818, 6.727], [0.393, 9.435, 6.12], [3.767, 2.085, 8.188], [6.037, 2.273, 5.656], [2.039, 2.406, 6.152], [8.977, 3.139, 7.925], [6.831, 1.205, 8.254], [0.999, 0.128, 11.317], [0.237, 0.528, 5.821], [6.647, 10.227, 7.633], [4.456, 2.57, 5.515], [3.451, 2.866, 6.771], [9.002, 9.005, 11.809], [1.895, 8.942, 5.678], [1.888, 4.675, 11.193], [9.952, 2.892, 6.642], [6.951, 3.549, 5.144], [3.434, 4.455, 7.053], [9.718, 8.455, 5.527], [8.378, 7.651, 6.062], [4.774, 3.976, 9.71], [1.899, 3.721, 9.822], [3.227, 8.516, 6.533], [10.046, 10.251, 11.859], [0.359, 5.27, 11.157], [2.312, 0.096, 12.234], [3.613, 6.975, 6.206], [4.28, 3.1, 15.658], [5.451, 6.028, 11.162], [6.135, 9.835, 6.136], [8.808, 5.848, 9.7], [0.512, 7.299, 8.972], [9.596, 8.172, 13.061], [0.296, 9.447, 7.733], [5.799, 5.492, 6.51], [5.602, 5.384, 12.687], [1.364, 9.628, 10.099], [1.704, 0.566, 22.108], [5.538, 9.32, 21.629], [6.695, 4.496, 15.463], [0.335, 0.57, 23.581], [1.569, 7.512, 19.937], [9.541, 2.315, 23.208], [1.703, 7.566, 22.107], [9.541, 9.314, 23.211], [6.833, 6.663, 17.159], [4.351, 10.713, 16.024], [1.307, 10.46, 17.636], [6.568, 0.315, 14.137], [5.584, 7.569, 23.587], [5.675, 9.31, 19.516], [8.395, 0.565, 23.636], [3.802, 5.893, 19.796], [2.815, 2.316, 21.824], [7.281, 5.795, 19.061], [4.471, 5.716, 16.397], [7.47, 3.818, 17.682], [0.336, 7.569, 23.581], [8.395, 4.066, 23.635], [4.288, 9.314, 23.212], [6.952, 7.566, 22.113], [6.822, 7.568, 19.912], [0.288, 5.822, 21.624], [9.845, 0.384, 17.637], [8.063, 2.316, 21.825], [8.976, 1.598, 18.963], [6.68, 0.504, 20.026], [5.408, 4.011, 17.016], [1.703, 4.066, 22.107], [2.436, 9.29, 19.166], [8.395, 7.565, 23.638], [5.584, 0.568, 23.586], [8.064, 5.817, 21.824], [2.877, 4.014, 20.065], [3.277, 2.123, 19.399], [8.066, 9.315, 21.825], [5.584, 4.068, 23.587], [4.287, 5.815, 23.213], [1.332, 7.526, 14.916], [7.367, 4.045, 20.095], [4.288, 2.315, 23.214], [2.379, 0.787, 16.113], [4.09, 7.946, 19.631], [0.289, 9.32, 21.624], [5.537, 5.821, 21.63], [9.078, 6.546, 18.539], [0.335, 4.067, 23.579], [3.143, 4.067, 23.635], [6.608, 9.559, 17.677], [1.117, 10.205, 14.964], [7.136, 2.276, 19.186], [7.076, 1.581, 16.513], [6.953, 0.565, 22.114], [1.915, 0.674, 20.015], [2.33, 2.374, 17.651], [5.326, 5.206, 18.788], [3.143, 0.566, 23.636], [0.495, 6.069, 18.885], [0.288, 2.321, 21.622], [2.817, 9.316, 21.821], [9.132, 9.867, 15.975], [9.54, 5.816, 23.209], [6.952, 4.066, 22.113], [5.537, 2.321, 21.629], [0.843, 3.746, 16.723], [4.122, 7.643, 15.14], [3.142, 7.566, 23.634], [8.284, 8.19, 17.189], [2.816, 5.816, 21.823], [8.252, 3.323, 15.859], [7.228, 1.573, 11.936], [0.76, 6.119, 16.95], [10.211, 2.679, 19.855], [2.68, 6.752, 16.355], [9.354, 7.433, 15.691], [2.713, 5.822, 18.165], [2.057, 3.88, 12.532], [6.66, 8.56, 15.455], [9.648, 4.518, 15.702], [0.329, 4.106, 18.68], [9.341, 9.204, 18.492], [10.498, 6.059, 15.254], [10.408, 8.727, 14.771], [6.368, 6.476, 13.591], [3.11, 3.581, 14.264], [6.377, 3.986, 12.465], [6.178, 10.478, 15.976], [4.242, 4.978, 13.441], [1.716, 2.421, 15.141], [2.637, 8.321, 17.338], [5.794, 6.845, 15.4], [8.27, 2.801, 13.993], [4.084, 10.491, 18.997]]}, "run_times": ["melt and quench of 2 cells with the learned potential PET-MAD, 64 runs (168 atoms): 2,199 to 11,601 s each on 4 vCPUs (AMD EPYC, Intel Xeon).", "r²SCAN relaxation, 127 runs (168 atoms): 124 to 690 s each on 16 vCPUs (AMD EPYC, Intel Xeon).", "HSE06 single point, 4 runs (168 atoms): 436 to 1,161 s each on 16 vCPUs (AMD EPYC, Intel Xeon)."]}